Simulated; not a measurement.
{"formula": "ScAlSn", "space_group": "Cmcm", "property": "electric field gradients and quadrupole couplings", "method": {"name": "r²SCAN", "program": "dft", "known_error": "In our tests on 74 crystals, 83 quadrupole couplings of various elements lay typically 10% from the measured ones, and within 25% four times in five, though small ones can be far off."}, "notes": ["The gradients are for atoms at rest. Vzz is the tensor's principal value of largest size. A coupling is the size of eQVzz/h, for the isotope's tabulated quadrupole moment Q (Stone, IAEA, INDC(NDS)-0833, 2021).", "Spin–orbit coupling is left out, which can move the gradients at and beside Sn. In our tests it moved some heavy elements' by next to nothing, and Bi's in Bi₂Se₃ by over half."], "caution": "Some of these results are doubtful; see the notes after them.", "structure": {"cell": {"a": 4.106, "b": 10.668, "c": 5.803}, "sites": [["Sc", "4c", 0, 0.3362, 0.25], ["Al", "4a", 0, 0, 0], ["Sn", "4c", 0, 0.6324, 0.25]], "relaxed_in": "r²SCAN", "starting_structure": "a calculated one from the Alexandria database"}, "values": {"sites": {"Sc": {"Vzz_1e21_V_per_m2": -1.08, "asymmetry": 0.94, "isotope": "45Sc", "quadrupole_coupling_size_MHz": 5.74, "highest_NQR_line_MHz": 1.11}, "Al": {"Vzz_1e21_V_per_m2": 1.82, "asymmetry": 0.88, "Vzz_axis": "at 45° to its shortest bond (to Sn)", "isotope": "27Al", "quadrupole_coupling_size_MHz": 6.46, "highest_NQR_line_MHz": 1.74}, "Sn": {"Vzz_1e21_V_per_m2": -8.95, "asymmetry": 0.84}}}, "ground_state": {"method": "r²SCAN", "program": "dft", "energy_above_hull_meV_per_atom": 103, "magnetic_order": "none"}, "notes_on_the_results": {"notes": ["By Löwdin's projections, Al's p orbital along the axis of Vzz holds 0.63 electrons, and the two across it 0.80 each on average. These counts move charge from anions to cations, so they compare only between sites with like neighbours, and to about 0.03 electron. In our tests an imbalance of under 0.2 electron followed the gradient poorly.", "At Sc and Sn, a coarser mesh of k-points may change the gradient by up to a quarter, or by 0.04 × 10²¹ V/m² where it is small.", "Where the asymmetry is near 1, Vzz's sign and axis say little."]}, "run_times": {"this_property": ["r²SCAN single point with electric field gradients, 2 runs (6 atoms): 5 s (1,536 k-points) and 18 s (3,072 k-points) on 16 vCPUs.", "r²SCAN single point (6 atoms, 756 k-points): 30 s on 4 vCPUs (Intel Xeon).", "Together these used 8.1 vCPU-minutes."]}}